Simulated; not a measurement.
{"formula": "Mn2CuSnGe", "space_group": "Pmma", "property": "magnetic moments under pressure", "method": {"name": "r²SCAN, from cells of slightly less and more volume with the shape and atoms relaxed, at 0 K", "program": "dft", "known_error": "In our tests of r²SCAN on three strongly magnetic metals, the net moment's fall with pressure was within 12% of the measured one in two of them, but three times too small in YFe₂, and in 29 crystals whose d ln m/d ln V was 1 or more, another meta-GGA found no magnetic order in half, and typically differed by a factor of two in the rest."}, "notes": ["r²SCAN can give V, Cr or Mn moments that are too large, or that the real metal lacks, and may then make it far too soft. In one test, on ten metals in which a third or more of the atoms were of those elements and had at least 1 μB, three bulk moduli were 24 to 43% below the measured ones, and the rest within 18%.", "The values leave out spin–orbit coupling.", "The remaining notes are on the crystal's structure and ground state.", "r²SCAN puts grey tin, the reference for Sn, about 0.1 eV per atom too far below white tin, the metal (against the real difference in Mehl et al., arXiv:2010.07168). So a metal's formation energy can be about 0.1 eV too high for each Sn atom, as our fit to measured intermetallics also finds, with a wide scatter. That changes its energy above the hull only where elemental Sn is a competing phase.", "r²SCAN can give a metal moments that are too large, or that the real one lacks, and can choose the wrong order.", "r²SCAN's large moments on Mn made several metals' volumes over 5% too large in our tests."], "structure": {"cell": {"a": 5.159, "b": 4.367, "c": 7.129}, "sites": [["Mn", "2a", 0, 0, 0], ["Mn", "2e", 0.25, 0, 0.3662], ["Cu", "2d", 0, 0.5, 0.5], ["Sn", "2f", 0.25, 0.5, 0.1374], ["Ge", "2e", 0.25, 0, 0.7013]], "relaxed_in": "r²SCAN", "starting_structure": "a calculated one, made by putting other elements into a structure from the Materials Project or the Crystallography Open Database and relaxing it with the learned potential PET-OMat"}, "values": {"log_moment_slope_with_log_volume": 1.09, "hydrostatic_bulk_modulus_GPa": 84.7}, "ground_state": {"method": "r²SCAN", "program": "dft", "energy_above_hull_meV_per_atom": 75, "magnetic_order": "antiferromagnetic"}, "notes_on_the_results": {"notes": ["With 2% less and more volume (steps of 0.02 in ln V), and the shape and atoms relaxed, in the same magnetic order, the pressure changes by +1.78 and −1.61 GPa, which is a bulk modulus of 84.7 GPa. Each 1% of volume changes a by 0.33%, b by 0.35% and c by 0.32%.", "The integral of the spin density's size, which is 1.46 μB per atom, changes by −2.23% when squeezed and by +2.12% when stretched, so d ln m/d ln V is 1.09."]}, "run_times": {"this_property": ["r²SCAN relaxation in a fixed cell, 6 runs (20 atoms, 288 k-points, spin-polarised): from 1.8 min (2 steps) to 2.4 min (4 steps) on 16 vCPUs (Intel Xeon), summing to 12 min."]}}